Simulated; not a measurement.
{"formula": "Sc3NiRu2Ga3", "space_group": "P-62m", "property": "electric field gradients and quadrupole couplings", "method": {"name": "r²SCAN", "program": "our DFT code", "known_error": "In our tests on 74 crystals, 83 quadrupole couplings of various elements lay typically 10% from the measured ones, and within 25% four times in five, though small ones can be far off."}, "notes": ["The gradients are for atoms at rest. Vzz is the tensor's principal value of largest size. A coupling is the size of eQVzz/h, for the isotope's tabulated quadrupole moment Q (Stone, IAEA, INDC(NDS)-0833, 2021).", "The gradient at Ni is less sure than the known error says. In our repeats of gradients over 0.3 × 10²¹ V/m² that passed our other checks, our DFT code's and VASP's sizes differed by over a quarter at 17 of 48 sites of Ni and 12 of 44 of Ir, against 4% of all others."], "caution": "Some of these results are doubtful; see the notes after them.", "structure": {"cell": {"a": 7.034, "c": 3.383}, "sites": [["Sc", "3f", 0.3965, 0, 0], ["Ni", "1a", 0, 0, 0], ["Ru", "2d", "1/3", "2/3", 0.5], ["Ga", "3g", 0.7411, 0, 0.5]], "relaxed_in": "r²SCAN", "starting_structure": "a calculated one from the Open Quantum Materials Database"}, "values": {"sites": {"Sc": {"Vzz_1e21_V_per_m2": 1.97, "asymmetry": 0.42, "isotope": "45Sc", "quadrupole_coupling_size_MHz": 10.5, "highest_NQR_line_MHz": 2.21}, "Ni": {"Vzz_1e21_V_per_m2": 4.5, "asymmetry": 0.0, "isotope": "61Ni", "quadrupole_coupling_size_MHz": 17.6, "highest_NQR_line_MHz": 8.82}, "Ru": {"Vzz_1e21_V_per_m2": 4.94, "asymmetry": 0.0, "isotope": "101Ru", "quadrupole_coupling_size_MHz": 55.0, "highest_NQR_line_MHz": 16.5}, "Ga": {"Vzz_1e21_V_per_m2": 3.22, "asymmetry": 0.01, "Vzz_axis": "along c", "isotope": "69Ga", "quadrupole_coupling_size_MHz": 13.3, "highest_NQR_line_MHz": 6.66}}}, "ground_state": {"method": "r²SCAN", "program": "our DFT code", "energy_above_hull_meV_per_atom": 55, "magnetic_order": "none"}, "notes_on_the_results": {"notes": ["By Löwdin's projections, Ga's p orbital along the axis of Vzz holds 0.79 electrons, and the two across it 0.81 each on average. These counts move charge from anions to cations, so they compare only between sites with like neighbours, and to about 0.03 electron. In our tests an imbalance of under 0.2 electron followed the gradient poorly.", "At Sc, Ni and Ru, a coarser mesh of k-points may change the gradient by up to a quarter, or by 0.04 × 10²¹ V/m² where it is small."]}, "run_times": {"this_property": ["Our DFT code, r²SCAN single point with electric field gradients (9 atoms, 3,456 k-points): 23 s on 16 vCPUs (AMD EPYC).", "Our DFT code, r²SCAN single point with electric field gradients (9 atoms, 1,539 k-points): 48 s on 4 vCPUs (AMD EPYC).", "Our DFT code, r²SCAN single point (9 atoms, 735 k-points): 33 s on 4 vCPUs (AMD EPYC).", "Together these used 12 vCPU-minutes."]}}